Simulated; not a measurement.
{"formula": "Rb2BeTiSe4", "space_group": "Fddd", "property": "effective masses", "method": {"name": "r²SCAN+rVV10 without spin–orbit coupling or phonons, as the bare bands' conductivity masses, averaged over each edge's carriers at 300 K", "program": "The DFT code and BoltzTraP2 26.3.1", "known_error": "In our tests against HSE06 with spin–orbit coupling, r²SCAN's mean masses were 8% off for the electrons of 12 semiconductors and 13% off for the holes of nine, which were mostly too light."}, "notes": ["A carrier's mass is the harmonic mean over directions.", "The distance to the next band is the least at one k-point, among the states within 0.1 eV of the edge.", "The remaining notes are on the crystal's structure and ground state.", "The gap in r²SCAN+rVV10 is typically 20 to 30% too narrow, by our tests."], "values": {"electron_mass_mₑ": 1.7, "electron_masses_by_direction_mₑ": {"along a": 0.86, "along c": 3.4, "along b": 3.7}, "electron_density_of_states_mass_mₑ": 1.9, "effective_density_of_conduction_states_at_300_K_per_cm3": 6.7e+19, "conduction_bottom_at": "Γ", "distance_to_the_next_conduction_band_eV": 0.0, "hole_mass_mₑ": 1.1, "hole_masses_by_direction_mₑ": {"along a": 0.58, "along b": 1.0, "along c": 11}, "hole_density_of_states_mass_mₑ": 1.6, "effective_density_of_valence_states_at_300_K_per_cm3": 4.9e+19, "valence_top_at": "Γ", "distance_to_the_next_valence_band_eV": 0.0}, "structure": {"origin_choice": 2, "cell": {"a": 5.677, "b": 13.623, "c": 24.41}, "sites": [["Rb", "16g", 0.125, 0.125, 0.4471], ["Be", "8a", 0.125, 0.125, 0.125], ["Ti", "8b", 0.125, 0.125, 0.625], ["Se", "32h", 0.112, 0.2794, 0.3219]], "relaxed_in": "r²SCAN+rVV10", "starting_structure": "a calculated one from the Alexandria database"}, "ground_state": {"method": "r²SCAN+rVV10", "program": "dft", "energy_above_hull_meV_per_atom": 0, "magnetic_order": "none"}, "run_times": {"this_property": ["r²SCAN+rVV10 single point with band energies, 5 runs (16 atoms, 20 k-points): from 15 s (bands at 40 k-points) to 58 s (bands at 320 k-points) on 16 vCPUs (Intel Xeon), summing to 3.2 min.", "BoltzTraP2, band interpolation and Boltzmann transport (16 atoms, 8 bands, 241 irreducible k-points): 3 s on 4 vCPUs (AMD EPYC).", "Together these used 51 vCPU-minutes."]}}